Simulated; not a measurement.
{"formula": "K2Li2ZrSe4", "space_group": "C2/m", "property": "refractive index and optical absorption", "method": {"name": "r²SCAN by independent particles, moved to HSE06's gap, without excitons, local fields, phonons or spin–orbit coupling", "program": "dft", "known_error": "In our tests on 54 crystals with direct gaps over 1.2 eV, it missed the refractive index measured below the gap by 3% on average, while Abbe numbers were about a quarter too high, and absorption near the edge was often only half the measured."}, "notes": ["The onsets share the error of HSE06's gap. In our tests on 150 semiconductors to which it gave 1 to 4 eV, HSE06 missed the measured gap by 0.3 eV on average, and was up to about 1 eV too narrow in ionic ones.", "The remaining notes are on the crystal's structure and ground state.", "The gap in r²SCAN is typically 20 to 30% too narrow, by our tests."], "caution": "Some of these results are doubtful; see the notes after them.", "values": {"refractive_index_at_long_wavelengths": 2.41, "electronic_permittivity": 5.8, "refractive_index_at_589_nm": 2.68, "refractive_index_at_589_nm_by_polarisation": {"along b": 2.7, "at 7° from c": 2.65, "nearly perpendicular to the bc plane": 2.74}, "birefringence_at_long_wavelengths": 0.202, "birefringence_at_589_nm": 0.09, "abbe_number": null, "onset_of_direct_absorption_at_1_per_μm_eV": 1.76, "onset_above_band_gap_eV": 0.09, "onset_of_direct_absorption_at_10_per_μm_eV": 2.92, "direct_absorption_at_589_nm_per_μm": 6.2, "efficiency_of_an_ideal_solar_cell_0.5_μm_thick_by_direct_absorption_percent": 26.2}, "structure": {"cell": {"a": 15.013, "b": 4.057, "c": 7.707, "beta": 110.25}, "sites": [["K", "4i", 0.1377, 0, 0.561], ["Li", "4i", 0.3192, 0, 0.0153], ["Zr", "2a", 0, 0, 0], ["Se", "4i", 0.1911, 0, 0.1746], ["Se", "4i", 0.4862, 0, 0.231]], "relaxed_in": "r²SCAN", "starting_structure": "a calculated one from the Alexandria database"}, "ground_state": {"method": "r²SCAN", "program": "dft", "energy_above_hull_meV_per_atom": 0, "magnetic_order": "none"}, "notes_on_the_results": {"notes": ["Every transition is moved up by 0.45 eV, which makes the least direct gap 1.67 eV, as in HSE06. That is also its band gap.", "The transition across r²SCAN's least direct gap, at Γ, is weak: its Kane energy 2|p|²/m is 0.35 eV, as a mean over polarisations. The first transition at that point whose mean Kane energy is 1 eV or more lies 1.16 eV higher.", "Some polarisation reaches 1 per μm at 1.69 eV, and at 2.81 eV all of them do, a spread of 1.13 eV. The first polarisation lies along b and the last perpendicular to the bc plane, 90° apart.", "Up to 9 eV, the mean ε₂, smoothed by 0.1 eV, has peaks of 1.4 at 2.1 eV, 8.9 at 3.2 eV, 6.4 at 6.2 eV and 5.9 at 7.0 eV.", "Light of 589 nm lies above the direct gap, so the index there is the real part of a complex one, which we haven't tested and which can change fast with the wavelength. The mean index rises by 0.0370 from 656 to 486 nm, for an Abbe number of 45.4, which doesn't count, since the crystal absorbs at or near those wavelengths.", "Sunlight (AM1.5G) offers 23.5 mA/cm² above the band gap of 1.67 eV, of which a film 500 nm thick on a mirror, with no reflection at its front, absorbs 20.9. With only the radiative loss of a perfect absorber with that gap, a film's efficiency would be 26.2%.", "Spin–orbit coupling, which is left out, narrows the band gap by 0.08 eV, and may move the onsets by as much."]}, "run_times": {"this_property": ["HSE06 single point with band energies (9 atoms, 80 k-points, bands at 3 k-points): 61 s on 16 vCPUs (Intel Xeon).", "r²SCAN single point with independent-particle optics (9 atoms, 80 k-points, 96 bands, k·p interpolation between the k-points): 45 s on 4 vCPUs (Intel Xeon).", "r²SCAN single point with independent-particle optics (9 atoms, 80 k-points, 1 k-point for the optics, 19 empty bands): 17 s on 4 vCPUs (Intel Xeon).", "Together these used 20 vCPU-minutes."]}}